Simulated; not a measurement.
{"formula": "KCdNpCl6", "space_group": "P-31c", "property": "orbital make-up of the electronic states", "method": {"name": "r²SCAN+U (U = 1 eV on Np), with Löwdin's projections of the states", "program": "dft", "known_error": "We haven't tested it with a U on an f shell, and without a U another choice of orbitals often changes a share by 10 to 60% of itself, and typically moves a centre by 0.1 eV, or by 0.3 for an early metal's d and 0.7 for a metal's p."}, "notes": ["The DFT code projects the states on free atoms' orbitals, made orthogonal by Löwdin's method, and our own script averages over energy, so counts and shares are approximate.", "A shell's centre is the mean energy of the middle 80% of its filled states, over all its element's atoms, and its marks are the means around their 10% and 90% points. Its count includes its share of the bonds, so a formally empty shell has one too.", "In our tests against measurement (in arXiv:1505.05245 and arXiv:2007.11150), r²SCAN put the d states of Zn and Cd 1.6 to 3.2 eV too high.", "Energies are from the valence-band top, and states are counted down to −12 eV, or −17 for K 3p, Cd 4d, Np 6d and Cl 3p. A shell may have gaps between its marks, so its centre is a mean and needn't be a level. Weight in a distant band can pull a mark far out, and the centre too.", "The U lowers the filled states of the shell that it acts on and raises the empty ones, so these figures depend on its size.", "In reality the 5f states of Np are much changed by spin–orbit coupling and by correlation, which are left out, so their figures are only a rough guide.", "The shares of the highest filled and the lowest empty state are means over any states that are degenerate with them. Those within 0.3 eV can differ, since a flatter band nearby can outweigh that state.", "The rest of the states lies in shells that aren't named, such as most elements' outer s, or in no orbital, as between the atoms. At the lowest empty state it is so large that the named shells are a poor description. Most metals' empty p shells aren't projected on, so their neighbours' counts and shares take in part of that weight.", "The d shell of Np is wide enough to take in part of the neighbours' states, so its weight in the filled states can be too high.", "The remaining notes are on the crystal's structure and ground state.", "The ground state's moments on neptunium are the spins alone, without the orbital moments that spin–orbit coupling brings. The real moments on neptunium, and their order, may be quite different, or they may vanish.", "With spin–orbit coupling a gap in r²SCAN+U is usually too narrow, so it needn't be nearer the real one than the gap without.", "r²SCAN+U can choose the wrong magnetic order, or give one to a crystal that really has none."], "caution": "The crystal's structure or ground state is in some doubt; see the notes after the results.", "structure": {"cell": {"a": 7.071, "c": 13.266}, "sites": [["K", "2b", 0, 0, 0], ["Cd", "2c", "1/3", "2/3", 0.25], ["Np", "2d", "2/3", "1/3", 0.25], ["Cl", "12i", 0.0134, 0.3713, 0.1372]], "relaxed_in": "r²SCAN+U (U = 1 eV on Np)", "starting_structure": "a calculated one from the Alexandria database"}, "values": {"filled_shells": {"K 3p": {"electrons_per_atom": 6.0, "centre_eV": -13.0, "lower_mark_eV": -13.0, "upper_mark_eV": -13.0}, "Cd 4d": {"electrons_per_atom": 10.0, "centre_eV": -8.13, "lower_mark_eV": -8.2, "upper_mark_eV": -7.7}, "Np 6d": {"electrons_per_atom": 1.6, "centre_eV": null, "lower_mark_eV": null, "upper_mark_eV": -2.7}, "Np 5f": {"electrons_per_atom": 4.2, "centre_eV": -0.21, "lower_mark_eV": -1.8, "upper_mark_eV": 0.0}, "Cl 3p": {"electrons_per_atom": 5.5, "centre_eV": -2.98, "lower_mark_eV": -4.2, "upper_mark_eV": -2.2}}, "shares_within_0.3_eV_of_the_valence_band_top_percent": {"Np 5f": 92, "Cl 3p": 7, "the rest": 1}, "shares_within_0.3_eV_of_the_conduction_band_bottom_percent": {"Np 5f": 89, "Cl 3p": 3, "Np 6d": 2, "the rest": 6}, "shares_of_the_highest_filled_state_percent": {"Np 5f": 84, "Cl 3p": 15, "the rest": 1}, "shares_of_the_lowest_empty_state_percent": {"Np 6d": 17, "Cl 3p": 8, "the rest": 75}, "other_spins_edge_below_the_valence_band_top_eV": 2.1, "other_spins_edge_above_the_conduction_band_bottom_eV": 0.1, "top_and_bottom_have_opposite_spins": false}, "ground_state": {"method": "r²SCAN+U", "program": "dft", "energy_above_hull_meV_per_atom": 49, "magnetic_order": "ferromagnetic", "kind_of_order_is_decided_in_this_method": false}, "notes_on_the_results": {"notes": ["Part of Np 6d lies far down, among the s bands, which pull its lower mark down to −15.3 eV, and can pull its centre too, which comes out at −5.71 eV, so neither is given as a value.", "The highest energy at which K 3p holds most of the states is −12.95 eV, and the next band begins 4.70 eV above that.", "The remaining notes are on the crystal's structure and ground state.", "The magnetic order is undecided, since the lowest states are too close to rank with confidence. The spins lie 7.1 Å or more apart and hardly couple, so they would be paramagnetic at all but the lowest temperatures.", "The electrons with a U may settle in several states, and this is the lowest that a search found in this cell."]}, "run_times": {"this_property": ["r²SCAN+U single point with density of states (18 atoms, 48 k-points, 405-point k-mesh for the density of states, spin-polarised): 75 s on 16 vCPUs (Intel Xeon)."]}}